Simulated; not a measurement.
{"formula": "Sr8As3P2", "space_group": "Cmmm", "property": "a calculation that gave no result", "of": {"calculation": "the spins' linear response", "settings": {"transition": "Curie", "functional": "r2SCAN"}}, "method": {"name": "the spins' linear response, for the crystal as relaxed in r²SCAN+rVV10", "program": "dft"}, "caution": "The crystal's structure or ground state is in some doubt; see the notes after the results.", "structure": {"cell": {"a": 10.615, "b": 14.925, "c": 5.234}, "sites": [["Sr", "4i", 0, 0.1301, 0], ["Sr", "4i", 0, 0.3843, 0], ["Sr", "8q", 0.2367, 0.3768, 0.5], ["As", "2c", 0.5, 0, 0.5], ["As", "4g", 0.2244, 0, 0], ["P", "4j", 0, 0.2366, 0.5]], "relaxed_in": "r²SCAN+rVV10", "starting_structure": "a calculated one from the Alexandria database"}, "ground_state": {"method": "r²SCAN+rVV10", "program": "dft", "energy_above_hull_meV_per_atom": 102, "magnetic_order": "ferromagnetic", "kind_of_order_is_decided_in_this_method": false}, "notes_on_the_results": {"notes": ["The calculation in r²SCAN gave no ordering temperature. The response couldn't be completed, as happens where a moment dies on the finer mesh or the state is unstable, so there are no values.", "The remaining notes are on the crystal's structure and ground state.", "The magnetic order is undecided, since no order with opposed spins was tried. DFT often gives a metal weak moments that the real one lacks, so this one's may not be real."]}, "run_times": {"this_calculation": ["r²SCAN single point (13 atoms, 45 k-points, spin-polarised, light settings): 16 s on 4 vCPUs (Intel Xeon).", "r²SCAN single point with exchange couplings, stopped by an error (13 atoms, 250 k-points, spin-polarised): 10 min on 16 vCPUs (Intel Xeon).", "Together these used 2.7 vCPU-hours."]}}